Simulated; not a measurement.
{"formula": "Pa2H2SeS", "space_group": "P-3m1", "property": "plasma frequency and Fermi velocity", "method": {"name": "r²SCAN", "program": "The DFT code and BoltzTraP2 26.3.1", "known_error": "In our tests on 28 metals, its plasma frequencies missed the measured ones by 13% in the median and were mostly too high, most of all in the magnets Fe and FeSn, at 1.7 and 2.6 times the measured."}, "notes": ["BoltzTraP2 interpolated the bands from 294 irreducible k-points. The sums over the Fermi surface are at 300 K, without spin–orbit coupling. The plasma frequency is Drude's, unscreened. All electrons are taken to have one mean free path λ, which isn't calculated. Correlations that make electrons heavier are left out.", "In reality an actinide's 5f bands are much changed by spin–orbit coupling and by correlation, which are left out, so these figures are only a rough guide wherever those bands reach the Fermi level.", "These are the figures of the magnetic order that is given, and can change much with that order.", "The remaining notes are on the crystal's structure and ground state.", "Few compounds of Pa have been made, so a missing competing phase is likelier than usual.", "A partly filled 5f shell has several states in r²SCAN, and a calculation can end in one that is up to 0.1 eV per atom above the lowest, with another gap and another ranking of the magnetic orders. In our tests, r²SCAN's volumes for metals with moments on uranium, plutonium or americium ran from 6% too small to 15% too large.", "The ground state's moments on protactinium are the spins alone, without the orbital moments that spin–orbit coupling brings. The real moments on protactinium, and their order, may be quite different, and in many such metals they vanish.", "DFT can miss strong correlation in the 5f bands of protactinium, so the real states at the Fermi level may be quite different.", "r²SCAN can give a metal moments that are too large, or that the real one lacks, and can choose the wrong order."], "caution": "The crystal's structure or ground state is in some doubt; see the notes after the results.", "values": {"plasma_frequency_eV": 1.83, "rms_fermi_velocity_1e5_m_per_s": 1.86, "resistivity_times_mean_free_path_1e-16_ohm_m2": 29.4, "lowest_plasma_frequency_eV": 1.1, "highest_plasma_frequency_eV": 2.1, "resistivity_times_mean_free_path_along_best_axis_1e-16_ohm_m2": 23.0, "resistivity_times_mean_free_path_along_worst_axis_1e-16_ohm_m2": 66.3}, "structure": {"cell": {"a": 3.845, "c": 7.714}, "sites": [["Pa", "2d", "1/3", "2/3", 0.2681], ["H", "2d", "1/3", "2/3", 0.7451], ["Se", "1a", 0, 0, 0], ["S", "1b", 0, 0, 0.5]], "relaxed_in": "r²SCAN", "starting_structure": "a calculated one from the Alexandria database"}, "ground_state": {"method": "r²SCAN", "program": "dft", "energy_above_hull_meV_per_atom": 0, "magnetic_order": "antiferromagnetic", "kind_of_order_is_decided_in_this_method": false}, "notes_on_the_results": {"notes": ["The plasma frequency is 2.10 eV in the ab plane and 1.10 along c, with a root mean square of 1.83. On their own k-mesh, these sums have 0.61 states per eV and atom at the Fermi level.", "The resistivity times λ is 23.0 × 10⁻¹⁶ Ω m² in the ab plane and 66.3 along c, with a harmonic mean of 29.4.", "The remaining notes are on the crystal's structure and ground state.", "The magnetic order is undecided, since the lowest states are too close to rank with confidence.", "Spin–orbit coupling takes the ground state's density of states at the Fermi level from 0.63 to 0.84 per eV per atom. So large a change may come from a sharp peak, and is then unreliable."]}, "run_times": {"this_property": ["r²SCAN single point with band energies, 5 runs (12 atoms, 676 k-points, spin-polarised): from 11 s (bands at 50 k-points) to 43 s (bands at 320 k-points) on 16 vCPUs, summing to 2.0 min.", "BoltzTraP2, band interpolation and Boltzmann transport, 3 runs (12 atoms, 16 bands): from 3 s (50 irreducible k-points) to 8 s (294 irreducible k-points) on 4 vCPUs (AMD EPYC), summing to 17 s.", "Together these used 33 vCPU-minutes."]}}